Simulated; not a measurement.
{"formula": "Cs3Ag2F7", "space_group": "I4/mmm", "property": "band gap", "method": {"name": "HSE06, without phonons or spin–orbit coupling", "program": "dft", "known_error": "In our tests HSE06 closed several narrow gaps, of up to 0.3 eV, and an optical one of 0.75 eV. A zero can also be false where the real crystal has a lower symmetry."}, "notes": ["The calculation keeps the crystal's symmetry, so it could miss a gap that needs orbitals or charges to order, or atoms to pair."], "caution": "The crystal's structure or ground state is in some doubt; see the notes after the results.", "structure": {"cell": {"a": 4.452, "c": 23.277}, "sites": [["Cs", "2a", 0, 0, 0], ["Cs", "4e", 0, 0, 0.184], ["Ag", "4e", 0, 0, 0.4067], ["F", "2b", 0, 0, 0.5], ["F", "4e", 0, 0, 0.3129], ["F", "8g", 0, 0.5, 0.093]], "relaxed_in": "r²SCAN", "starting_structure": "a calculated one from the Alexandria database"}, "values": {"band_gap_eV": 0.0}, "ground_state": {"method": "r²SCAN", "program": "dft", "energy_above_hull_meV_per_atom": 14, "band_gap_eV": 0.0, "magnetic_order": "none"}, "notes_on_the_results": {"notes": ["The remaining notes are on the crystal's structure and ground state.", "The crystal lies 14 meV per atom above another structure of this formula, one built by analogy with a form of K₃Ag₂F₇, in space group Ccce.", "By the formula's charges, there are holes on its Ag or its anions, which r²SCAN may spread too far. So the real crystal may have moments or a gap, as most other salts with such holes do in our calculations."]}, "run_times": {"this_property": ["HSE06 single point with band energies (12 atoms, 72 k-points, bands at 1 k-point): 21 s on 16 vCPUs (Intel Xeon).", "HSE06 single point (12 atoms, 72 k-points): 25 s on 16 vCPUs (Intel Xeon).", "Together these used 12 vCPU-minutes."]}}